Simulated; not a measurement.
{"formula": "LaNiZr2N4", "space_group": "Cmcm", "property": "magnetic moments under pressure", "method": {"name": "r²SCAN, from cells of slightly less and more volume with the shape and atoms relaxed, at 0 K", "program": "dft", "known_error": "In our tests of r²SCAN on three strongly magnetic metals, the net moment's fall with pressure was within 12% of the measured one in two of them, but three times too small in YFe₂, and in 29 crystals whose d ln m/d ln V was 1 or more, another meta-GGA found no magnetic order in half, and typically differed by a factor of two in the rest."}, "notes": ["The remaining notes are on the crystal's structure and ground state.", "r²SCAN can give a metal moments that are too large, or that the real one lacks, and can choose the wrong order."], "caution": "Some of these results are doubtful; see the notes after them.", "values": {"log_moment_slope_with_log_volume": null, "hydrostatic_bulk_modulus_GPa": 205}, "structure": {"cell": {"a": 3.292, "b": 11.095, "c": 11.168}, "sites": [["La", "4c", 0, 0.1025, 0.25], ["Ni", "4c", 0, 0.8392, 0.25], ["Zr", "8f", 0, 0.3661, 0.0552], ["N", "4a", 0, 0, 0], ["N", "4c", 0, 0.4373, 0.25], ["N", "8f", 0, 0.2651, 0.6095]], "relaxed_in": "r²SCAN", "starting_structure": "a calculated one from the Alexandria database"}, "ground_state": {"method": "r²SCAN", "program": "dft", "energy_above_hull_meV_per_atom": 0, "magnetic_order": "ferromagnetic", "kind_of_order_is_decided_in_this_method": false}, "notes_on_the_results": {"notes": ["With 2% less and more volume (steps of 0.02 in ln V), and the shape and atoms relaxed, in the same magnetic order, the pressure changes by +4.27 and −3.93 GPa, which is a bulk modulus of 205 GPa. Each 1% of volume changes a by 0.34%, b by 0.28% and c by 0.39%.", "The integral of the spin density's size, which is 0.15 μB per atom, changes by −6.33% when squeezed and by +3.68% when stretched. Those make no single slope, as where the spin state changes. The squeezed side alone gives a d ln m/d ln V of 3.17 and the stretched side 1.84, and neither counts as a result.", "The remaining notes are on the crystal's structure and ground state.", "The magnetic order is undecided, since the lowest states are too close to rank with confidence."]}, "run_times": {"this_property": ["r²SCAN relaxation in a fixed cell, 6 runs (16 atoms, 450 k-points, spin-polarised): from 31 s to 2.2 min (both of those: 4 steps) on 16 vCPUs, summing to 7.8 min."]}}